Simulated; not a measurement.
{"formula": "LuPO4", "space_group": "I4_1/amd", "property": "the elastic constants, and the bulk, shear and Young's moduli", "method": {"name": "small strains, starting from the crystal as relaxed in SCAN", "program": "VASP 6.6.1", "run_in": "SCAN", "as_run": ["VASP strained the relaxed crystal, in SCAN."], "in_general": "The cell is strained slightly along each independent direction, its atoms are relaxed, and the elastic constants are read from the stresses, in the ground state's own method and magnetic order. The moduli are Hill's means for a dense polycrystal at 0 K. They say how a perfect crystal gives at first, and nothing of when it yields or breaks. Our DFT code, VASP or ABINIT gives the forces and stresses, and our own scripts fit the constants to them. Outside our DFT code they also relax the atoms, and they correct VASP's stress for its cutoff."}, "notes": ["VASP strained the relaxed crystal, in SCAN."], "caution": "Some of these results are doubtful; see the notes after them.", "structure": {"origin_choice": 2, "cell": {"a": 6.783, "c": 5.941}, "sites": [["Lu", "4a", 0, 0.75, 0.125], ["P", "4b", 0, 0.25, 0.375], ["O", "16h", 0, 0.0734, 0.2128]], "relaxed_in": "SCAN", "starting_structure": "a measured one from the Crystallography Open Database"}, "values": {"bulk_modulus_in_GPa": 171, "shear_modulus_in_GPa": 77, "Young's_modulus_in_GPa": 202}, "notes_on_the_results": {"notes": ["Elastic constants in GPa (atoms relaxed under strains of about 1%, x along a and y in the plane of a and b): C₁₁ = 322, C₁₂ = 35.0, C₁₃ = 113, C₃₃ = 417, C₄₄ = 87.4, C₆₆ = 23.4.", "A polycrystal, by Hill's mean: bulk modulus 171 GPa, shear modulus 77.3 GPa, Young's modulus 202 GPa, Poisson's ratio 0.30. The crystal is so anisotropic that the mean is only a rough guide, since Reuss's and Voigt's bounds put the shear modulus between 61.6 and 93.0 GPa."]}, "run_times": {"this_calculation": ["The learned potential PET-OMat, finite-difference Hessian to precondition DFT's relaxation, 4 runs (12 atoms): 11 to 12 s each on 4 vCPUs (AMD EPYC), summing to 45 s.", "VASP, SCAN relaxation in a fixed cell for the elastic constants, 4 runs (12 atoms, 5×5×5 k-mesh): from 5.3 min (3 steps) to 9.8 min (4 steps) on 16 vCPUs, summing to 30 min.", "Together these used 8.1 vCPU-hours."]}}